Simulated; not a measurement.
{"title": "On α-AlF₃(01-12) at its fivefold site, one Al atom takes 3 OiPr in exchange for the surface's halide", "sort": "ligand exchange", "process": "A model of a step in thermal atomic layer etching. Materials and reagents are varied systematically, so this pair needn't be a known or workable etch.", "surface": "α-AlF₃(01-12) at its fivefold site. The reacting atom is one of the top Al atoms, chosen for its low coordination. It starts with 5 F as neighbours, of which no F is terminal.", "notation": "Each energy is that of its equation's right side less the left, so it's negative where energy is released. What isn't in square brackets is a gas. OiPr is isopropoxide.", "series": [{"series": "On fluorides and fluorinated surfaces, a metal atom takes 3 OiPr in exchange for the surface's halide", "what_changes": "the surface", "here": "α-AlF₃(01-12) at its fivefold site"}, {"series": "On surfaces of AlF₃, a metal atom takes 3 OiPr in exchange for the surface's halide", "what_changes": "the face or the site", "here": "α-AlF₃(01-12) at its fivefold site"}, {"series": "On α-AlF₃(01-12) at its fivefold site, one Al atom takes 3 of an anionic ligand in exchange for the surface's halide", "what_changes": "the ligand", "here": "OiPr"}, {"series": "On α-AlF₃(01-12) at its fivefold site, one Al atom takes one OiPr after another", "what_changes": "their number", "here": 3}, {"series": "On fluorides and fluorinated surfaces, a metal atom takes as many OiPr as its valence", "what_changes": "the surface", "here": "α-AlF₃(01-12) at its fivefold site"}], "method": {"slab": "The slab was cut from the crystal, at r²SCAN+rVV10's lattice, as a stoichiometric and nonpolar one whose ending the learned potential PET-MAD chose. Both its sides were relaxed in r²SCAN+rVV10 before its lowest atoms were held. For this record DFT relaxed all but the 56 held atoms of the slab's 192 (Al₄₈F₁₄₄), in a periodic cell of 13.87 by 13.87 Å at 88° (1.92 nm²) that is 30 Å high.", "dft": "Plane-wave PAW DFT in our DFT code, with a cutoff of 570 eV (around which the plane waves fade out), the Γ point alone, Gaussian smearing of 0.02 eV and a dipole correction. Each gas is one molecule in a box, at the same cutoff. Structures were converged on r²SCAN+rVV10's own forces, to 0.03 eV/Å unless a doubt says otherwise, by our optimiser, in which a learned potential only chooses the next point. Each energy is then a single point with a search for lower electronic states, magnetic ones included. The values in HSE06-D3(BJ), rev-vdW-DF2, RPBE and ωB97M-V are such single points on r²SCAN+rVV10's structures, and not those methods' own minima or saddles. RPBE has no dispersion term, so can put a state that dispersion binds, as it does a large adsorbed molecule, far too high.", "search": "Each changed surface was searched with the potential PET-MAD-S 1.6, learned from r²SCAN without spin, with D3(BJ) added, in 528 to 720 relaxations from random starts, short hot dynamics, ligands placed anew and hops of anions. Only forms in which every ligand is whole and bonded to the reacting atom, and no other metal atom has moved by over 1.6 Å, were counted. Those counts include a deeper search, from new starts and with more moves of anions, for the surface with 2 OiPr on its Al atom and 2 F fewer, the surface with 3 OiPr on its Al atom and 3 F fewer and the surface without its Al atom and 3 F. The vacancy was also searched without the limit on moves. More starts were then made from these states' forms and their relatives' (with other ligands, or more or fewer, on this slab or a like one), and most were first relaxed and ranked with a second learned potential. Such a start led DFT to the given form of [the surface without its Al atom and 3 F, with its other metal atoms free to change sites]. This record's counts and times leave out that ranking, and the starts that weren't kept. Molecules' shapes and spins were searched with the learned potential OrbMol-v2. DFT relaxed the lowest one or few of each, and its own lowest is given. A lower form may exist.", "crystal": "The bulk crystal is AlF₃ in the space group R-3c, relaxed in r²SCAN+rVV10, with a 5×5×5 mesh of k-points."}, "known_errors": ["This sort missed our check against the temperatures at which chlorosilanes and TiCl₄ begin to etch fluoride powders, which tests only an order. Over 17 cases, the energy of an atom's whole removal from one flat face in r²SCAN+rVV10 put 28 of 38 like pairs (74%) in the measured order, where the mark was 75% and chance gives 50%. Those cases rest on seven slabs, and no other ligand or sort of surface was tested.", "A search with twice the effort and another seed led DFT to a form of one of the changed surfaces over 0.1 eV lower in 11 of 46 repeated cases (by up to 1.33 eV). Those repeats were made without any deeper search. On halides, slabs with 1.5 to 2.1 times the atoms changed 12 cases' energies by 0.076 eV on average (2.1% of their mean size), and by at most 0.22. VASP, on the same structures and where it found the same total moments, changed 26 cases' energies by 0.035 eV on average (1.3% of their mean size), and by at most 0.18. A finer k-mesh changed 24 cases' energies by 0.007 eV on average (0.2% of their mean size), and by at most 0.08.", "With two or more ligands on the atom, one search alone can miss a far lower form. ", "Molecules and crystals passed our check of the changes between like cases, against measured or tabulated enthalpies, which include the vibrations that these energies lack. r²SCAN+rVV10's mean errors, with their shares of the enthalpies' mean size, were 0.17 eV (5%) for 19 sublimations of halides, 0.10 eV (9%) for 13 gaseous dimers and adducts, 0.31 eV (33%) for 9 gas reactions that each exchange two to four F for Cl (half of it from InF₃ alone) and 0.33 eV (35%) for 4 reactions that form gaseous acetylacetonates. In the first two groups its values mostly lie above the enthalpies. On r²SCAN+rVV10's structures the four shares were 4, 8, 50 and 52% in HSE06-D3(BJ); 11, 10, 39 and 46% in rev-vdW-DF2; 43, 42, 41 and 53% in RPBE; 4, 5, 35 and 24% in ωB97M-V.", "Energies are electronic ones, extrapolated to no smearing, with no zero-point, thermal or entropy terms and no spin–orbit coupling. They hold for this slab and coverage, and the slab's size wasn't varied for this case.", "These are differences between minima. No barrier was calculated, nor any decomposition of the ligands, and each gas is the one written molecule, though some would condense or form larger ones."], "values": [{"quantity": "energy to take up the last ligand from its acid", "definition": "[the surface with 2 OiPr on its Al atom and 2 F fewer] + iPrOH → [the surface with 3 OiPr on its Al atom and 3 F fewer] + HF", "eV": {"r²SCAN+rVV10": 0.89, "HSE06-D3(BJ)": 0.74, "rev-vdW-DF2": 0.72, "RPBE": 0.94, "ωB97M-V": 0.8}, "agreement": "The 4 methods with dispersion agree on the sign, and span 0.17 eV, or 19% of r²SCAN+rVV10's value. RPBE, without dispersion, has the same sign as r²SCAN+rVV10."}, {"quantity": "energy for the atom to leave with its ligands", "definition": "[the surface with 3 OiPr on its Al atom and 3 F fewer] → [the surface without its Al atom and 3 F] + Al(OiPr)₃", "eV": {"r²SCAN+rVV10": 5.36, "HSE06-D3(BJ)": 4.93, "rev-vdW-DF2": 4.58, "RPBE": 1.78, "ωB97M-V": 5.32}, "agreement": "The 4 methods with dispersion agree on the sign, and span 0.78 eV, or 15% of r²SCAN+rVV10's value. RPBE, without dispersion, has the same sign as r²SCAN+rVV10."}, {"quantity": "energy for the atom to leave as its plain halide", "definition": "[the starting surface] → [the surface without its Al atom and 3 F] + AlF₃", "eV": {"r²SCAN+rVV10": 5.7, "HSE06-D3(BJ)": 5.23, "rev-vdW-DF2": 4.76, "RPBE": 3.24, "ωB97M-V": 5.46}, "agreement": "The 4 methods with dispersion agree on the sign, and span 0.94 eV, or 16% of r²SCAN+rVV10's value. RPBE, without dispersion, has the same sign as r²SCAN+rVV10."}, {"quantity": "energy of the whole removal from this site", "definition": "[the starting surface] + 3 iPrOH → [the surface without its Al atom and 3 F] + Al(OiPr)₃ + 3 HF", "eV": {"r²SCAN+rVV10": 7.18, "HSE06-D3(BJ)": 6.62, "rev-vdW-DF2": 6.18, "RPBE": 4.99, "ωB97M-V": 6.88}, "agreement": "The 4 methods with dispersion agree on the sign, and span 1.00 eV, or 14% of r²SCAN+rVV10's value. RPBE, without dispersion, has the same sign as r²SCAN+rVV10."}, {"quantity": "energy of the vacancy's healing", "definition": "[the surface without its Al atom and 3 F] → [the surface without its Al atom and 3 F, with its other metal atoms free to change sites]", "eV": {"r²SCAN+rVV10": -0.71, "HSE06-D3(BJ)": -0.54, "rev-vdW-DF2": -0.72, "RPBE": -0.78, "ωB97M-V": -0.74}, "agreement": "The 4 methods with dispersion agree on the sign, and span 0.20 eV, or 28% of r²SCAN+rVV10's value. RPBE, without dispersion, has the same sign as r²SCAN+rVV10."}, {"quantity": "energy of the whole removal from the bulk crystal", "definition": "[one Al atom's share of the bulk crystal] + 3 iPrOH → Al(OiPr)₃ + 3 HF", "eV": {"r²SCAN+rVV10": 4.92, "HSE06-D3(BJ)": 4.52, "rev-vdW-DF2": 4.25, "RPBE": 3.57, "ωB97M-V": 4.67}, "agreement": "The 4 methods with dispersion agree on the sign, and span 0.67 eV, or 14% of r²SCAN+rVV10's value. RPBE, without dispersion, has the same sign as r²SCAN+rVV10."}], "notes": ["In the search for the surface with 2 OiPr on its Al atom and 2 F fewer, the learned potential met a form 0.77 eV below its own lowest, in which a ligand was no longer bonded to the reacting atom, and which DFT didn't calculate. That form was passed over, so the state may be metastable.", "With 2 OiPr, 1 of the surface's own F has gone to a new site, and that state's energy includes this, on which the methods can differ much.", "In the search for the surface with 3 OiPr on its Al atom and 3 F fewer, the learned potential met a form 1.11 eV below its own lowest, in which a ligand was no longer bonded to the reacting atom, and which DFT didn't calculate. That form was passed over, so the state may be metastable.", "With 3 OiPr, the Al atom has moved 3.3 Å from its site, and is already partly removed.", "The energies of leaving and removal are to the vacancy at the atom's own site. Adding the energy of healing gives them once its neighbours have moved."], "states": {"about": "All of these are r²SCAN+rVV10's, unless a key names another method. An atom's number is its place in the cell, and a bonded neighbour is any atom within about 1.3 times the sum of the covalent radii. A slab's gap and edges are those of the whole thin slab at its k-points, surface states and underside included, so they aren't the material's own. Where a molecule has no bound empty level, its LUMO is a state of its box. The dipole is the whole cell's, and is positive where its positive end is on top. Numbers differ from state to state. Positions are those of the reacting atom, its ligands and their bonded neighbours, or of the atoms around a vacancy, with the vacuum along +z.", "each": [{"state": "the starting surface", "formula": "Al₄₈F₁₄₄", "bonded_neighbours_Å": {"Al16": "F102 1.73, F103 1.75, F101 1.76, F100 1.76, F104 1.76"}, "bonds_that_tie_it_to_the_surface_Å": {"Al16": [1.73, 1.75, 1.76, 1.76, 1.76]}, "bader_charges_e": {"Al16": 2.66}, "gap_eV": {"r²SCAN+rVV10": 6.76, "HSE06-D3(BJ)": 8.2}, "band_edges_from_the_vacuum_eV": {"r²SCAN+rVV10": {"highest_filled": -10.18, "lowest_empty": -3.42}, "HSE06-D3(BJ)": {"highest_filled": -11.37, "lowest_empty": -3.17}}, "dipole_e_Å": 0.0, "positions_Å": "Al16 10.92 3.88 14.53; F100 12.66 4.09 14.42; F101 10.80 5.52 15.13; F102 10.51 4.20 12.88; F103 9.29 3.56 15.10; F104 11.20 2.14 14.41"}, {"state": "the surface with 2 OiPr on its Al atom and 2 F fewer", "formula": "Al₄₈C₆H₁₄O₂F₁₄₂", "other_starts_relaxed_by_dft_lie_higher_by_eV": [0.09, 0.19, 0.37, 0.41, 0.66], "bonded_neighbours_Å": {"Al16": "F102 1.77, F100 1.79, F103 1.82, F101 1.87, O191 2.01, O202 2.02"}, "bonds_that_tie_it_to_the_surface_Å": {"Al16": [1.77, 1.79, 1.82, 1.87]}, "ligands'_bonds_to_metal_atoms_Å": ["OiPr: O191–Al16 2.01, O191–Al18 1.90", "OiPr: O202–Al15 1.84, O202–Al16 2.02"], "rise_from_its_starting_place_Å": 0.17, "bader_charges_e": {"Al16": 2.64, "O191": -1.41, "O202": -1.4, "sum over the ligands": -1.6}, "gap_eV": {"r²SCAN+rVV10": 5.58, "HSE06-D3(BJ)": 6.7}, "dipole_e_Å": 1.28}, {"state": "the surface with 3 OiPr on its Al atom and 3 F fewer", "formula": "Al₄₈C₉H₂₁O₃F₁₄₁", "other_starts_relaxed_by_dft_lie_higher_by_eV": [0.12, 0.28, 0.88, 0.88, 0.95, 1.18], "bonded_neighbours_Å": {"Al16": "F104 1.67, F175 1.83, O212 1.80, O201 1.95, O190 1.97"}, "bonds_that_tie_it_to_the_surface_Å": {"Al16": [1.83]}, "ligands'_bonds_to_metal_atoms_Å": ["OiPr: O190–Al16 1.97, O190–Al36 1.81", "OiPr: O201–Al15 1.82, O201–Al16 1.95", "OiPr: O212–Al16 1.80, O212–Al31 1.83"], "rise_from_its_starting_place_Å": 2.14, "bader_charges_e": {"Al16": 2.61, "O190": -1.42, "O201": -1.44, "O212": -1.45, "sum over the ligands": -2.45}, "gap_eV": {"r²SCAN+rVV10": 5.29, "HSE06-D3(BJ)": 6.37}, "band_edges_from_the_vacuum_eV": {"r²SCAN+rVV10": {"highest_filled": -7.51, "lowest_empty": -2.22}, "HSE06-D3(BJ)": {"highest_filled": -8.37, "lowest_empty": -2.0}}, "dipole_e_Å": 1.66, "positions_Å": "Al15 11.08 7.29 14.81; Al16 9.50 5.87 16.67; Al31 7.64 7.35 14.66; Al36 7.66 3.93 14.70; F104 9.67 5.62 18.30; F175 10.47 5.63 15.14; O190 8.68 4.14 16.17; C191 9.04 2.97 17.03; C192 8.00 2.80 18.11; C193 10.46 3.07 17.57; H194 9.02 2.13 16.36; H195 6.99 2.78 17.70; H196 8.07 3.61 18.84; H197 8.18 1.86 18.64; H198 10.52 3.65 18.48; H199 11.15 3.46 16.82; H200 10.80 2.05 17.79; O201 10.71 7.40 16.58; C202 11.30 8.03 17.74; C203 11.44 9.54 17.54; C204 12.62 7.38 18.10; H205 10.60 7.86 18.55; H206 10.48 9.98 17.25; H207 12.23 9.77 16.82; H208 11.75 10.00 18.47; H209 13.42 7.67 17.41; H210 12.53 6.29 18.10; H211 12.92 7.70 19.10; O212 8.02 6.87 16.38; C213 7.11 7.34 17.46; C214 7.85 8.23 18.42; C215 6.43 6.16 18.11; H216 6.35 7.94 16.95; H217 8.56 7.67 19.02; H218 8.35 9.05 17.90; H219 7.12 8.68 19.10; H220 5.95 5.51 17.38; H221 5.65 6.53 18.78; H222 7.14 5.58 18.70"}, {"state": "iPrOH", "formula": "C₃H₈O", "bonded_neighbours_Å": {"H1": "O2 0.96"}, "bader_charges_e": {"H1": 0.55, "O2": -1.11}}, {"state": "HF", "formula": "HF", "bonded_neighbours_Å": {"H1": "F2 0.92"}, "bader_charges_e": {"H1": 0.72, "F2": -0.72}}, {"state": "the surface without its Al atom and 3 F", "formula": "Al₄₇F₁₄₁", "other_starts_relaxed_by_dft_lie_higher_by_eV": [0.11, 0.18, 0.31], "bonded_neighbours_Å": {"F100": "Al14 1.70", "F101": "Al17 1.64", "Al35": "F176 1.64, F146 1.74, F91 1.78, F103 1.85, F141 1.87", "Al15": "F174 1.64, F98 1.77, F97 1.80, F99 1.82, F137 1.84", "Al17": "F101 1.64, F60 1.76, F114 1.81, F64 1.83, F102 1.83", "Al44": "F179 1.64, F171 1.72, F166 1.77, F167 1.85, F172 1.88", "F99": "Al43 1.78, Al15 1.82", "Al43": "F170 1.73, F168 1.75, F172 1.76, F169 1.77, F99 1.78"}, "gap_eV": {"r²SCAN+rVV10": 6.02, "HSE06-D3(BJ)": 7.42}, "dipole_e_Å": 0.46, "positions_Å": "Al15 11.12 7.30 14.75; Al17 10.87 0.34 14.80; Al35 7.53 3.87 14.70; Al43 14.56 7.33 14.50; Al44 14.53 3.80 14.86; F99 12.89 7.02 15.03; F100 10.51 4.28 12.85; F101 11.01 1.89 15.33"}, {"state": "Al(OiPr)₃", "formula": "AlC₉H₂₁O₃", "other_starts_relaxed_by_dft_lie_higher_by_eV": [0.05], "bonded_neighbours_Å": {"Al1": "O2 1.68, O13 1.68, O24 1.68"}, "bader_charges_e": {"Al1": 2.54, "O2": -1.43, "O13": -1.43, "O24": -1.43}, "homo_lumo_gap_eV": {"r²SCAN+rVV10": 5.94, "HSE06-D3(BJ)": 6.66}, "positions_Å": "Al1 8.80 9.71 10.38; O2 8.07 8.56 9.39; C3 7.80 8.52 7.99; C4 7.04 7.24 7.70; C5 9.10 8.61 7.20; H6 7.17 9.37 7.73; H7 7.66 6.37 7.95; H8 6.13 7.19 8.29; H9 6.78 7.17 6.64; H10 9.75 7.77 7.46; H11 8.90 8.58 6.13; H12 9.62 9.54 7.43; O13 9.27 11.19 9.74; C14 9.89 12.34 10.32; C15 11.27 11.98 10.84; C16 9.00 12.93 11.40; H17 10.00 13.07 9.50; H18 11.88 11.54 10.05; H19 11.18 11.25 11.66; H20 11.78 12.86 11.23; H21 8.89 12.22 12.22; H22 8.02 13.17 11.00; H23 9.44 13.85 11.80; O24 9.02 9.37 12.01; C25 8.79 8.19 12.78; C26 9.05 8.51 14.24; C27 9.68 7.06 12.28; H28 7.74 7.89 12.66; H29 8.41 9.34 14.56; H30 10.09 8.82 14.37; H31 8.85 7.65 14.87; H32 10.73 7.35 12.37; H33 9.47 6.84 11.23; H34 9.52 6.15 12.86"}, {"state": "AlF₃", "formula": "AlF₃", "bonded_neighbours_Å": {"Al1": "F4 1.63, F3 1.63, F2 1.63"}, "bader_charges_e": {"Al1": 2.6, "F4": -0.87}}, {"state": "the surface without its Al atom and 3 F, with its other metal atoms free to change sites", "formula": "Al₄₇F₁₄₁", "other_starts_relaxed_by_dft_lie_higher_by_eV": [0.34, 0.46, 0.76, 0.89], "bonded_neighbours_Å": {"Al44": "F101 1.77, F100 1.78, F99 1.81, F91 1.90, F102 1.93, F142 1.97", "F102": "Al17 1.89, Al44 1.93", "F99": "Al44 1.81, Al15 1.90", "F100": "Al44 1.78, Al14 1.80", "F101": "Al44 1.77, Al35 1.84", "Al35": "F177 1.63, F175 1.81, F104 1.82, F178 1.83, F101 1.84", "Al16": "F136 1.76, F149 1.78, F105 1.80, F178 1.82, F104 1.82, F103 1.83", "Al33": "F171 1.63, F148 1.77, F147 1.80, F172 1.81, F166 1.89"}, "gap_eV": {"r²SCAN+rVV10": 6.68, "HSE06-D3(BJ)": 8.1}, "dipole_e_Å": 0.27}]}, "run_times": ["r²SCAN+rVV10 relaxation in our DFT code, with the learned potential PET-MAD choosing the steps, 23 runs (188 to 222 atoms): 57 to 341 s each on 16 vCPUs (AMD EPYC, AMD EPYC 9755, Intel Xeon, Intel Xeon 6975P-C).", "r²SCAN+rVV10 single point in our DFT code, with a search for lower electronic states, 23 runs (188 to 222 atoms): 75 to 404 s each on 16 vCPUs (AMD EPYC, AMD EPYC 9755, Intel Xeon, Intel Xeon 6975P-C).", "search for low forms with the learned potential PET-MAD and D3(BJ), 7 runs (188 to 222 atoms): 2,751 to 10,772 s each on 16 vCPUs (AMD EPYC, Intel Xeon).", "search for low forms with the learned potential PET-MAD and D3(BJ), 3 runs (188 to 192 atoms): 2,976 to 3,801 s each on 32 vCPUs (AMD EPYC).", "rev-vdW-DF2 single point in our DFT code, with a search for lower electronic states, 5 runs (188 to 222 atoms): 57 to 162 s each on 16 vCPUs (AMD EPYC, AMD EPYC 9755, Intel Xeon 6975P-C).", "RPBE single point in our DFT code, with a search for lower electronic states, 5 runs (188 to 222 atoms): 40 to 147 s each on 16 vCPUs (AMD EPYC, AMD EPYC 9755, Intel Xeon).", "HSE06-D3(BJ) single point in our DFT code, with a search for lower electronic states, 2 runs (188 to 192 atoms): 16 to 24 s each on one H200.", "ωB97M-V single point in our DFT code, with a search for lower electronic states, 2 runs (188 to 192 atoms): 45 to 52 s each on one H200.", "HSE06-D3(BJ) single point in our DFT code, with a search for lower electronic states, 3 runs (188 to 222 atoms): 21 to 37 s each on one H100.", "ωB97M-V single point in our DFT code, with a search for lower electronic states, 3 runs (188 to 222 atoms): 46 to 58 s each on one H100.", "search for a molecule's low forms with the learned potential OrbMol-v2, 4 runs (2 to 34 atoms): 16 to 201 s each on 8 vCPUs (AMD EPYC).", "r²SCAN+rVV10 relaxation of a molecule in our DFT code, with the learned potential OrbMol-v2 choosing the steps, 5 runs (2 to 34 atoms): 12 to 77 s each on 16 vCPUs (AMD EPYC, Intel Xeon).", "r²SCAN+rVV10 single point of a molecule in our DFT code, with a search for lower electronic states, 3 runs (2 to 12 atoms): 29 to 40 s each on 8 vCPUs (AMD EPYC).", "rev-vdW-DF2 single point of a molecule in our DFT code, with a search for lower electronic states, 3 runs (2 to 12 atoms): 18 to 24 s each on 8 vCPUs (AMD EPYC).", "RPBE single point of a molecule in our DFT code, with a search for lower electronic states, 3 runs (2 to 12 atoms): 9 to 14 s each on 8 vCPUs (AMD EPYC).", "HSE06-D3(BJ) single point of a molecule in our DFT code, with a search for lower electronic states, 3 runs (2 to 12 atoms): 19 to 32 s each on 8 vCPUs (AMD EPYC).", "a run of our DFT code that needed more memory (12 atoms): 41 s on 8 vCPUs (AMD EPYC).", "ωB97M-V single point of a molecule in our DFT code, with a search for lower electronic states (12 atoms): 16 s on one H200.", "ωB97M-V single point of a molecule in our DFT code, with a search for lower electronic states, 2 runs (2 to 4 atoms): 63 to 66 s each on 8 vCPUs (AMD EPYC).", "r²SCAN+rVV10 single point of a molecule in our DFT code, with a search for lower electronic states, 2 runs (34 atoms): 71 to 167 s each on 16 vCPUs (Intel Xeon).", "rev-vdW-DF2 single point of a molecule in our DFT code, with a search for lower electronic states (34 atoms): 33 s on 16 vCPUs (AMD EPYC).", "RPBE single point of a molecule in our DFT code, with a search for lower electronic states (34 atoms): 25 s on 16 vCPUs (AMD EPYC).", "HSE06-D3(BJ) single point of a molecule in our DFT code, with a search for lower electronic states (34 atoms): 96 s on 16 vCPUs (Intel Xeon).", "ωB97M-V single point of a molecule in our DFT code, with a search for lower electronic states (34 atoms): 378 s on 16 vCPUs (Intel Xeon 6975P-C).", "r²SCAN+rVV10 single point of the bulk crystal in our DFT code, with a search for lower electronic states (8 atoms): 4 s on 16 vCPUs (AMD EPYC).", "rev-vdW-DF2 single point of the bulk crystal in our DFT code, with a search for lower electronic states (8 atoms): 4 s on 16 vCPUs (AMD EPYC).", "RPBE single point of the bulk crystal in our DFT code, with a search for lower electronic states (8 atoms): 3 s on 16 vCPUs (AMD EPYC).", "HSE06-D3(BJ) single point of the bulk crystal in our DFT code, with a search for lower electronic states (8 atoms): 42 s on 16 vCPUs (AMD EPYC).", "ωB97M-V single point of the bulk crystal in our DFT code, with a search for lower electronic states (8 atoms): 23 s on one H200."]}